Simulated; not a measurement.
{"guest": "Si", "face": "Ir(100)", "about": "Si on the face and between the atoms under it. That bears on whether it gathers at the face of a growing film of Ir, or is buried in it. The real clean face rebuilds into a denser layer, for which this cell has no room.", "coverage": "1 Si atom in the cell, or 1.7 on each nm²", "method": "Plane-wave PAW DFT in VASP 6.6.1, with its usual datasets at 450 eV. rev-vdW-DF2 made the structures, from the proposals of the learned potential PET-MAD. RPBE, BEEF-vdW and r²SCAN+rVV10 are single points on those, with all lengths scaled to each one's own lattice. The face is an ideal one, in a small cell with no other defect, and energies are electronic unless they say otherwise. The slab is Ir48, 9.6 Å thick with its lowest 16 atoms held, in a cell of 0.60 nm² by 23.2 Å. Its k-mesh is 3×3 for structures and 5×5 for energies, which are extrapolated from a Gaussian smearing of 0.2 eV, and have a dipole correction. The slab's runs have no spin, and each state was tested for a magnet from one start in rev-vdW-DF2. Against rev-vdW-DF2's, lengths are +0.7% in RPBE, +0.6% in BEEF-vdW, -0.4% in r²SCAN+rVV10. A depth is measured from the surface that a ball of radius 4 Å traces as it rolls over the film's nuclei. An atom is on the face where that is negative, shallow down to 2.15 Å, and deep from there to 4.3 Å.", "search": "PET-MAD relaxed 39 starts of the atom, on the face and under it, and found 2 minima that leave the other atoms on their sites. DFT relaxed the lowest few of each zone, and also started in up to three shallow holes where PET-MAD has no minimum. A zone's state is the lowest that ended there. Any structure in which whole planes of the film had slid was set aside, even if lower, since these values are for the unfaulted film.", "known_errors": ["Our check against measurements, mostly quoted ones, had only lone atoms in pure metals, with no halogen and only two on a lattice site. It added the interstitials' zero-point energies. For the deepest H's energy against the enthalpy of solution in the bulk, in 14 cases (H), rev-vdW-DF2 was off by a mean 0.11 eV (24% of their mean size), and by 21% in the changes between them, which met our mark. The first figure is 42% in RPBE, 52% in BEEF-vdW and 23% in r²SCAN+rVV10. For the face's state against the deepest, beside the enthalpy of segregation, in 15 cases (C, S, Si and H), rev-vdW-DF2 was off by a mean 0.29 eV (23% of their mean size), and by 56% in the changes between them, which missed our mark. The first figure is 25% in RPBE, 25% in BEEF-vdW and 30% in r²SCAN+rVV10. Those on a lattice site were off by 0.70 eV (50%) and 0.75 eV (79%), against measurements that we had marked beforehand as weak.", "In random samples, the differences between a case's states and tops moved by a mean 0.01 eV (1% of their mean size) and at most 0.10 eV, in 174 cases, with two more k-points each way in rev-vdW-DF2. Lone atoms' formation energies then moved by a mean 0.01 eV (1% of their mean size) and at most 0.14 eV, in 171 cases. The Bader charges' grid wasn't tested.", "Our DFT code, a second code with its own datasets, differed on the energies between states and tops by a mean 0.02 eV (1% of their mean size) and at most 0.14 eV, in 122 cases, and in r²SCAN+rVV10 by a mean 0.02 eV (1% of their mean size) and at most 0.15 eV, in 122 cases. It didn't repeat the formation energies.", "On lattice sites, a larger slab moved those differences in rev-vdW-DF2 by a mean 0.11 eV (13% of their mean size) and at most 0.53 eV, in 18 cases, and the formation energies by a mean 0.09 eV (5% of their mean size) and at most 0.59 eV, in 20 cases.", "Between the atoms, a larger slab moved those differences in rev-vdW-DF2 by a mean 0.08 eV (4% of their mean size) and at most 0.37 eV, in 9 cases, and the formation energies by a mean 0.05 eV (4% of their mean size) and at most 0.20 eV, in 9 cases.", "With three times the starts, on the same potential, 1 of 119 states and 1 of 15 tops were new or over 0.05 eV lower."], "states": {"on the face": {"formation_energy_eV": {"from": "solid Si", "rev-vdW-DF2": -2.27, "RPBE": -2.14, "BEEF-vdW": -2.1, "r²SCAN+rVV10": -2.46, "range": "0.36 eV, 16% of their mean size", "signs": "agree"}, "in_rev-vdW-DF2": {"depth_Å": -1.88, "height_over_the_clean_face's_outermost_atoms_Å": 1.43, "nearest_neighbours_Å": {"Ir": [2.41, 2.41, 2.41, 2.41]}, "bader_charge_e": 0.87, "largest_move_of_a_film_atom_Å": 0.07, "strain_energy_of_the_film_without_its_guests_on_the_structures_mesh_eV": 0.12, "wavenumbers_cm-1": "273 274 296", "it_and_its_neighbours_Å": "Si 0.00 0.00 1.43; Ir 1.97 0.00 0.06; Ir -1.97 0.00 0.06; Ir 0.00 -1.97 0.06; Ir 0.00 1.97 0.06"}}, "shallow": "No minimum was found that leaves the other atoms on their sites. DFT's starts there ended 1 on the face and 2 with one of the film's atoms moved by over 1.5 Å. The lowest structure at that depth, with one of the film's atoms moved by over 1.5 Å, lies +2.92 eV from the state on the face, in rev-vdW-DF2 on the structures' mesh.", "deep": "No minimum was found that leaves the other atoms on their sites. DFT's starts there ended 1 with one of the film's atoms moved by over 1.5 Å."}, "run_times": ["rev-vdW-DF2 single points on a crystal at several volumes in VASP, 2 runs (1 to 2 atoms): 359 to 395 s each on 16 vCPUs (AMD EPYC).", "RPBE single points on a crystal at several volumes in VASP, 2 runs (1 to 2 atoms): 23 to 35 s each on 16 vCPUs (AMD EPYC).", "BEEF-vdW single points on a crystal at several volumes in VASP, 2 runs (1 to 2 atoms): 226 to 395 s each on 16 vCPUs (AMD EPYC, Intel Xeon).", "r²SCAN+rVV10 single points on a crystal at several volumes in VASP, 2 runs (1 to 2 atoms): 80 to 367 s each on 16 vCPUs (AMD EPYC).", "a search with the learned potential PET-MAD, 3 runs (48 to 49 atoms): 30 to 159 s each on 16 vCPUs (AMD EPYC).", "rev-vdW-DF2 relaxation of a slab in VASP, with the learned potential PET-MAD choosing the steps, 7 runs (48 to 49 atoms): 380 to 1,730 s each on 16 vCPUs (AMD EPYC, Intel Xeon).", "rev-vdW-DF2 single point on a slab in VASP, with Bader's charges by critic2, 2 runs (48 to 49 atoms): 437 to 439 s each on 16 vCPUs (AMD EPYC, Intel Xeon).", "RPBE, BEEF-vdW and r²SCAN+rVV10 single points on a slab in VASP, 2 runs (48 to 49 atoms): 2,249 to 2,649 s each on 16 vCPUs (AMD EPYC, Intel Xeon).", "rev-vdW-DF2 test for spin in VASP (48 atoms): 1,022 s on 16 vCPUs (AMD EPYC).", "rev-vdW-DF2 test for spin, force constants of a guest, and single point without it in VASP (49 atoms): 1,001 s on 16 vCPUs (Intel Xeon)."]}